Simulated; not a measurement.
{"formula": "MgPtGe", "space_group": "F-43m", "property": "optical response and colour of a metal", "method": {"name": "r²SCAN", "program": "dft", "known_error": "In our tests on 21 metals, its reflectance near 633 nm missed the measured one by 4 percentage points in the median, but by 19 to 28 in copper, TiN and AuAl₂, and in an earlier test by 38 in VN."}, "notes": ["The spectrum is that of independent particles, without local fields or spin–orbit coupling. The free electrons' damping isn't calculated, but taken as 0.1 eV. The transitions between bands are smeared by 0.1 eV, and their lifetimes, which would smooth peaks and dips, are left out.", "A reflectance is a flat surface's at normal incidence, and the colour is that of its mirror reflection in daylight. They and ε are means over polarisations. The film is free-standing and has that mean ε, and the sunlight is AM1.5G. The sphere is far smaller than the wavelength, and a value for a range is a mean over photon energy. The dip is the lowest clear local minimum from 390 to 750 nm, and its place is only rough.", "The lowest plasmon is taken as the first energy at which ε₁ rises through zero with an ε₂ under 2, or under 5 if that zero is sharp. The strongest peak of energy loss can lie far higher. Over 8 eV ε₁ often grazes zero, so the plasmon can be many eV wide, and another zero could have counted. Its energy hasn't been tested against measurement."], "caution": "The crystal's structure or ground state is in some doubt; see the notes after the results.", "values": {"unscreened_plasma_energy_of_free_electrons_eV": 7.29, "lowest_plasmon_eV": 16.13, "interband_onset_eV": null, "reflectance_percent": {"450 nm": 38, "550 nm": 79, "633 nm": 83, "650 nm": 84}, "permittivity_at_633_nm": {"ε1": -13, "ε2": 5.2}, "dip_in_reflectance": {"wavelength_nm": 400, "reflectance_percent": 21}, "interband_ε2": {"0.5 eV": 15, "0.75 eV": 17, "1 eV": 41, "1.25 eV": 21, "1.5 eV": 10, "2 eV": 4.2, "3 eV": 3.4, "5 eV": 6.8}, "plasmonic_quality_−ε1/ε2_at_633_nm": 2.6, "colour_CIELAB": {"L*": 90, "a*": -6, "b*": 34, "C*": 35}, "sunlight_absorbed_by_an_opaque_piece_percent": 25, "daylight_through_a_10_nm_film_percent": 58, "absorption_of_a_small_sphere_in_water_um2_per_um3": {"400 to 700 nm": 41, "700 to 1350 nm": 2.4}, "mean_interband_ε2_from_800_to_2500_nm": 22}, "structure": {"cell": {"a": 6.039}, "sites": [["Mg", "4a", 0, 0, 0], ["Pt", "4c", 0.25, 0.25, 0.25], ["Ge", "4b", 0.5, 0.5, 0.5]], "relaxed_in": "r²SCAN", "starting_structure": "a calculated one from the Open Quantum Materials Database"}, "ground_state": {"method": "r²SCAN", "program": "dft", "energy_above_hull_meV_per_atom": 37, "magnetic_order": "none"}, "notes_on_the_results": {"notes": ["The mean ε₁ first rises through zero at 2.92 eV, but with an ε₂ of 3.4 that is too damped to count as a plasmon. With such a loss a zero counts only if its width is under a fifth of its energy, and this one's width is 0.76 eV. The lowest zero that is sharp, or has little loss, is the plasmon at 16.13 eV.", "Up to 8 eV, the mean ε₂ of the transitions between bands has local peaks of 42 at 1.0 eV and 10 at 4.2 eV. It is already over 1 at 0.3 eV, the lowest energy that is looked at, so no onset is given. A clear window, in which it stays under 1 just above the plasmon, is looked for only where the plasmon lies under 5 eV.", "Between 0.5 and 5 eV, a small sphere of it in water absorbs with its most prominent peak at 2.52 eV, where its cross-section for each volume is 86 μm² per μm³ and ε is −3.7 + 3.1i. The sphere's plasmon needs ε₁ near −3.5 and a small ε₂.", "The remaining notes are on the crystal's structure and ground state.", "The crystal lies 37 meV per atom above another structure of this formula, one from our own calculations in space group P-62c."]}, "run_times": {"this_property": ["r²SCAN single point with independent-particle optics (3 atoms, 10×10×10 k-mesh, 44 bands, k·p interpolation between the k-points): 16 s on 4 vCPUs (AMD EPYC)."]}}